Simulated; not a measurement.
{"formula": "LiHf2VF11", "space_group": "C2/m", "property": "magnetic ground state among collinear orders", "method": {"name": "r²SCAN+U (U = 1 eV on V)", "program": "dft", "known_error": "On oxides and halides with a U in our tests, it told rightly whether a magnet has a net moment or is an antiferromagnet in 158 of 184, missed measured ordered moments by 0.3 μB on average, and gave an order to 10 of 11 that really have none. Its competing phases and elements may have used any of our builds. Put on one zero, their energies agreed within 0.13 meV per atom in nine of ten, but about one magnetic run in fifty ended in another state."}, "notes": ["The moments are spins alone, and a site's is that within a sphere whose radius is about 0.4 of its atom's shortest bond.", "The values with spin–orbit coupling rest on a further run, with no atom moved and the spins started along c. All the others leave it out.", "In our tests on five chlorides and bromides, the gap in r²SCAN with a U was up to 1.5 eV too narrow. We have tested no fluoride, whose gap may be several eV too narrow."], "caution": "Some of these results are doubtful; see the notes after them.", "structure": {"cell": {"a": 8.874, "b": 6.64, "c": 7.778, "beta": 116.84}, "sites": [["Li", "2a", 0, 0, 0], ["Hf", "4i", 0.4886, 0, 0.2256], ["V", "2c", 0, 0, 0.5], ["F", "2d", 0, 0.5, 0.5], ["F", "4g", 0, 0.3255, 0], ["F", "4i", 0.2396, 0, 0.0985], ["F", "4i", 0.2594, 0, 0.6438], ["F", "8j", -0.0038, 0.2052, 0.2972]], "relaxed_in": "r²SCAN+U (U = 1 eV on V)", "starting_structure": "a guess, made by putting other elements into another crystal's structure, and relaxing or resizing it with learned potentials"}, "values": {"magnetic_order": "antiferromagnetic", "kind_of_order_is_decided_in_this_method": true, "net_moment_μB_per_formula_unit": 0.0, "site_moments_μB": {"V": [2.26, -2.26]}, "with_spin_orbit": {"sizes_of_spin_moments_μB": {"V": 2.26}}, "without_it_on_the_same_k_points": {"sizes_of_spin_moments_μB": {"V": 2.26}}, "list_of_orders": [{"order": "the ground state's order (spins opposed in all of the V–V pairs at 5.54 Å and none at 7.75 Å)", "energy_meV_per_magnetic_atom": -0.7}, {"order": "spins opposed in all of the V–V pairs at 5.54 Å and all at 7.75 Å", "energy_meV_per_magnetic_atom": -0.7}, {"order": "spins opposed in half of the V–V pairs at 5.54 Å and half at 7.75 Å", "energy_meV_per_magnetic_atom": -0.4}, {"order": "spins opposed in none of the V–V pairs at 5.54 Å and all at 7.75 Å", "energy_meV_per_magnetic_atom": 0.0}, {"order": "parallel spins", "energy_meV_per_magnetic_atom": 0}]}, "ground_state": {"method": "r²SCAN+U", "program": "dft", "energy_above_hull_meV_per_atom": 1}, "notes_on_the_results": {"notes": ["By their coarse meshes of k-points, the list's energies can be several meV off.", "The lowest orders that were compared lie within 1 meV per magnetic atom of each other, so in this method the crystal would order only below about 10 K, if at all, unless other pairs of spins couple more strongly.", "Spins are opposed in all of the V–V pairs at 5.54 Å and in none at 6.64 Å.", "This is the lowest state found from six collinear starts. The list's distances and energies, per V, are from rougher runs with fewer k-points, on the structure relaxed from parallel spins. With the full k-points, and relaxed only where that promised a gain, this state lies 0.7 meV per V below parallel spins. Relaxing this order promised next to no gain, so its structure is the one to which the parallel start relaxed. The list leaves out the state without moments, which lies at +3310."]}}